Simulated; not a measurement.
{"formula": "CH4LiO3P", "space_group": "P2_1/c", "property": "orbital make-up of the electronic states", "method": {"name": "r²SCAN+rVV10, with Löwdin's projections of the states", "program": "our DFT code", "known_error": "In our tests on 61 crystals, our DFT code and VASP agreed within 0.05 eV on a centre and 1 point on a share nine times in ten, but another choice of orbitals often changes a share by 10 to 60% of itself, and typically moves a centre by 0.1 eV, or by 0.3 for an early metal's d and 0.7 for a metal's p."}, "notes": ["Our DFT code projects the states on free atoms' orbitals, made orthogonal by Löwdin's method, and our own script averages over energy, so counts and shares are approximate.", "A shell's centre is the mean energy of the middle 80% of its filled states, over all its element's atoms, and its marks are the means around their 10% and 90% points. Its count includes its share of the bonds, so a formally empty shell has one too.", "Energies are from the valence-band top, and states are counted down to −12 eV. A shell may have gaps between its marks, so its centre is a mean and needn't be a level. Weight in a distant band can pull a mark far out, and the centre too.", "The shares of the highest filled and the lowest empty state are means over any states that are degenerate with them. Those within 0.3 eV can differ, since a flatter band nearby can outweigh that state.", "The remaining notes are on the crystal's structure and ground state.", "The gap in r²SCAN+rVV10 is typically 20 to 30% too narrow, by our tests."], "caution": "Some of these results are doubtful; see the notes after them.", "structure": {"cell": {"a": 9.185, "b": 4.577, "c": 9.256, "beta": 96.82}, "sites": [["Li", "4e", 0.0062, 0.0949, 0.1405], ["H", "4e", 0.2244, 0.6734, 0.538], ["H", "4e", 0.3368, 0.1298, 0.7691], ["H", "4e", 0.4085, 0.0107, 0.2973], ["H", "4e", 0.4489, 0.221, 0.9339], ["C", "4e", 0.3648, 0.1995, 0.35], ["P", "4e", 0.2044, 0.0953, 0.429], ["O", "4e", 0.0962, 0.5586, 0.8189], ["O", "4e", 0.1415, 0.1329, 0.9945], ["O", "4e", 0.2595, 0.6219, 0.057]], "relaxed_in": "r²SCAN+rVV10", "starting_structure": "a measured one from the Crystallography Open Database"}, "values": {"filled_shells": {"H 1s": {"electrons_per_atom": 0.7, "centre_eV": -5.59, "lower_mark_eV": -11.9, "upper_mark_eV": -2.4}, "C 2p": {"electrons_per_atom": 3.6, "centre_eV": -3.32, "lower_mark_eV": -4.9, "upper_mark_eV": -0.8}, "P 3p": {"electrons_per_atom": 1.4, "centre_eV": -5.18, "lower_mark_eV": -11.3, "upper_mark_eV": -2.8}, "O 2p": {"electrons_per_atom": 5.1, "centre_eV": -2.28, "lower_mark_eV": -6.2, "upper_mark_eV": -0.4}}, "shares_within_0.3_eV_of_the_valence_band_top_percent": {"O 2p": 93, "C 2p": 3, "H 1s": 1, "P 3p": 1, "the rest": 2}, "shares_within_0.3_eV_of_the_conduction_band_bottom_percent": {"H 1s": 32, "O 2p": 2, "C 2p": 1, "P 3p": 1, "the rest": 65}, "shares_of_the_highest_filled_state_percent": {"O 2p": 95, "C 2p": 2, "P 3p": 1, "H 1s": 1, "the rest": 2}, "shares_of_the_lowest_empty_state_percent": {"H 1s": 30, "O 2p": 1, "the rest": 68}}, "ground_state": {"method": "r²SCAN+rVV10", "program": "our DFT code", "energy_above_hull_meV_per_atom": 27, "magnetic_order": "none"}, "notes_on_the_results": {"notes": ["What a shell has below the lowest energy that is counted, as in the 2s bands of N, O and F, is left out, so its count can be short. That limit may run through a band here, so the marks and centres of H 1s and P 3p may depend on it.", "The rest of the states lies in shells that aren't named, such as most elements' outer s, or in no orbital, as between the atoms. At the conduction-band bottom it is so large that the named shells are a poor description. Most metals' empty p shells aren't projected on, so their neighbours' counts and shares take in part of that weight."]}, "run_times": {"this_property": ["Our DFT code, r²SCAN+rVV10 single point with density of states (40 atoms, 54 k-points, 432-point k-mesh for the density of states): 40 s on 16 vCPUs (AMD EPYC)."]}}